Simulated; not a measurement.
{"formula": "SrIr4Ga2Ge4", "space_group": "I-42m", "property": "band gap", "method": {"name": "HSE06, without phonons or spin–orbit coupling, but for the values that name the coupling", "program": "dft", "known_error": "In our tests on nine compounds of Pd, Pt or Ir without moments, none an oxide, fluoride or chloride, HSE06 missed the measured gap by 0.3 eV on average, either way."}, "notes": ["In our tests on eight semiconductors of Ru or Ir, HSE06's gaps were 0.3 eV wider than measured on average, and r²SCAN's were the nearer in six.", "HSE06's band edges were sought on its k-mesh, at points where the ground state's bands lie at or near their edges, and where its own levels pointed to a narrower gap. So a place that symmetry doesn't fix is usually taken from those bands, and is only rough.", "The change that spin–orbit coupling makes to the gap is from HSE06 made self-consistent with it.", "Coordinates of k are in the reciprocal axes of the conventional cell."], "structure": {"cell": {"a": 6.685, "c": 8.933}, "sites": [["Sr", "2a", 0, 0, 0], ["Ir", "8i", 0.1668, 0.1668, 0.4066], ["Ga", "4c", 0, 0.5, 0], ["Ge", "8i", 0.1823, 0.1823, 0.6947]], "relaxed_in": "r²SCAN", "starting_structure": "a calculated one, made by putting other elements into a structure from the Materials Project or the Crystallography Open Database and relaxing it with the learned potential PET-OMat"}, "values": {"band_gap_eV": 0.37, "gap_type": "indirect", "valence_top_at": "zone-boundary point k = (0.5, 0.5, 0)", "conduction_bottom_at": "Γ", "least_direct_gap_eV": 0.74, "least_direct_gap_at": "near k = (0.31, 0, 0.25)", "band_gap_with_spin_orbit_eV": 0.2, "least_direct_gap_with_spin_orbit_eV": 0.51}, "ground_state": {"method": "r²SCAN", "program": "dft", "energy_above_hull_meV_per_atom": 0, "band_gap_eV": 0.14, "band_gap_with_spin_orbit_eV": 0.0, "magnetic_order": "none"}, "run_times": {"this_property": ["HSE06 single point with band energies, 3 runs (11 atoms, 75 k-points): from 36 s (bands at 5 k-points) to 62 s (bands at 17 k-points) on 16 vCPUs (AMD EPYC), summing to 2.5 min.", "HSE06+SOC single point with band energies, 2 runs (11 atoms, 75 k-points): 3.8 min (bands at 2 k-points) and 4.0 min (bands at 3 k-points) on 32 vCPUs (AMD EPYC).", "Together these used 4.8 vCPU-hours."]}}